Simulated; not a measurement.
{"formula": "Ca3Pd2Al2", "space_group": "Pbcm", "property": "relaxed structure and formation energy", "method": {"name": "r²SCAN", "program": "dft", "known_error": "On alloys and other crystals with few anions or none in our tests, it missed measured formation enthalpies by 0.05 eV per atom and volumes by 1.5% on average. Its competing phases and elements may have used any of our builds. Put on one zero, their energies agreed within 0.13 meV per atom in nine of ten, but about one magnetic run in fifty ended in another state."}, "notes": ["A learned potential took the relaxation's first steps, and DFT finished it. No distortion of lower symmetry was looked for, except any that an order of spins or orbitals brings, so the crystal may be unstable against one.", "The hull is built from a list of measured and predicted phases of these elements, in the same method. Most of those were relaxed by a learned potential and then loosely by DFT, which in a few left the potential's cell as it was.", "In our tests the cohesive energies of 22 transition metals missed by 0.4 eV per atom on average, and a compound carries its elements' errors in proportion.", "The states at the Fermi level are averaged over about 0.1 eV.", "A label such as Ca1 counts that element's sites, in the structure's order.", "The formation energy is relative to fcc Ca, fcc Pd (ferromagnetic in r²SCAN, unlike the real metal; the moments lower that metal by about 10 meV per Pd atom) and fcc Al.", "Our list of phases has no other structure of this formula, so none was compared."], "structure": {"cell": {"a": 5.911, "b": 7.982, "c": 13.849}, "sites": [["Ca", "4d", 0.1365, 0.2379, 0.25], ["Ca", "8e", 0.3581, 0.6063, 0.5978], ["Pd", "8e", 0.1339, 0.5297, 0.0912], ["Al", "4c", 0.1122, 0.25, 0], ["Al", "4d", 0.3424, 0.5883, 0.25]], "relaxed_in": "r²SCAN", "before_relaxation": {"source": "a calculated one from the Alexandria database", "space_group": "Pbcm", "cell": {"a": 5.929, "b": 7.971, "c": 13.954}, "sites": [["Ca", "4d", 0.1344, 0.2397, 0.25], ["Ca", "8e", 0.359, 0.6056, 0.5981], ["Pd", "8e", 0.1339, 0.5309, 0.092], ["Al", "4c", 0.1159, 0.25, 0], ["Al", "4d", 0.3467, 0.5908, 0.25]]}}, "values": {"formation_energy_eV_per_atom": -0.658, "energy_above_hull_meV_per_atom": 0, "cohesive_energy_eV_per_atom": 3.75, "band_gap_eV": 0.0, "states_at_fermi_level_per_eV_per_atom": 0.46, "unenhanced_sommerfeld_coefficient_mJ_per_K2_per_mol_of_atoms": 1.09, "density_g_per_cm3": 3.93, "volume_Å3_per_atom": 23.34, "magnetic_order": "none", "dimensions_of_bonding": 3, "is_polar": false, "nearest_neighbours_Å": {"Pd–Al": 2.56, "Ca–Pd": 3.0, "Ca–Al": 3.05}, "neighbours": {"Ca1": "5 Al at 3.05 to 3.47 Å, 4 Pd (2 at 3.19 and 2 at 3.20 Å) and 6 Ca (2 at 3.70, 2 at 3.81 and 2 at 3.86 Å)", "Ca2": "4 Pd at 3.00 to 3.20 Å, 5 Al at 3.16 to 3.60 Å and 5 Ca at 3.55 to 3.86 Å", "Pd": "3 Al (1 at 2.56, 1 at 2.57 and 1 at 2.61 Å), 6 Ca at 3.00 to 3.20 Å and 1 Pd at 3.02 Å", "Al1": "4 Pd (2 at 2.57 and 2 at 2.61 Å) and 8 Ca (2 at 3.30, 4 at 3.47 and 2 at 3.60 Å) [distorted icosahedron]", "Al2": "2 Pd at 2.56 Å (118° apart) and 7 Ca at 3.05 to 3.30 Å"}, "lowest_mixture_of_other_formulas": [{"formula": "Ca2Pd2Al", "space_group": "C2/c", "share_of_atoms": 0.42, "formation_energy_eV_per_atom": -0.787, "structure_is_from": "the Materials Project"}, {"formula": "Ca2PdAl3", "space_group": "P6_3/mmc", "share_of_atoms": 0.403, "formation_energy_eV_per_atom": -0.598, "structure_is_from": "Alexandria"}, {"formula": "Ca5Pd2", "space_group": "C2/c", "share_of_atoms": 0.176, "formation_energy_eV_per_atom": -0.484, "structure_is_from": "the Materials Project"}], "energy_above_that_mixture_meV_per_atom": -1}, "notes_on_the_results": {"notes": ["The relaxed crystal is itself among the listed phases, one built by analogy with a form of Ca₃Pd₂Ga₂.", "No moments survive from a start with parallel spins."]}, "run_times": {"relaxation_and_ground_state": ["The learned potential PET-MAD, first guess at the structure, which DFT may not use (28 atoms): 11 s on 4 vCPUs (AMD EPYC).", "r²SCAN single point (28 atoms, 18 k-points, spin-polarised): 90 s on 4 vCPUs (Intel Xeon).", "r²SCAN single point, 3 runs (28 atoms): from 13 s (60 k-points, light settings) to 27 s (60 k-points, spin-polarised, light settings) on 16 vCPUs (AMD EPYC), summing to 66 s.", "r²SCAN relaxation (28 atoms, 60 k-points, 4 steps): 21 s on 16 vCPUs (AMD EPYC).", "r²SCAN single point with band energies (28 atoms, 105 k-points, bands at 88 k-points): 35 s on 16 vCPUs (AMD EPYC).", "Together these used 39 vCPU-minutes."]}}